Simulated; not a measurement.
{"formula": "La2BiSb", "space_group": "R-3m", "property": "electron–phonon coupling and superconductivity", "method": {"name": "An attempt at harmonic phonons and their coupling to the electrons by linear response in PBEsol, with spin–orbit coupling, and then at the isotropic Eliashberg equations, with an assumed μ* of 0.13, the conventional value (arXiv:cond-mat/9604124), which we take at the phonons' root mean square energy", "program": "dft"}, "notes": ["The second relaxation and the linear response have no dispersion forces.", "The second relaxation has no spin–orbit coupling.", "It's in PBEsol since we don't run r²SCAN's linear response with spin–orbit coupling."], "caution": "Some of these results are doubtful; see the notes after them.", "structure": {"cell": {"a": 4.651, "c": 22.792}, "sites": [["La", "6c", 0, 0, 0.2486], ["Bi", "3a", 0, 0, 0], ["Sb", "3b", 0, 0, 0.5]], "relaxed_in": "r²SCAN+rVV10", "starting_structure": "a calculated one from the Alexandria database"}, "values": {"electron_phonon_coupling_lambda": null, "superconducting_temperature_K": null}, "ground_state": {"method": "r²SCAN+rVV10", "program": "dft", "energy_above_hull_meV_per_atom": 0, "magnetic_order": "none"}, "notes_on_the_results": {"notes": ["No value is given. The run for the linear response has 2.8 times as many states at the Fermi level as the ground state's, so its coupling could be that of another state. Relaxed again, its volume is 3.4% smaller.", "The run's numbers follow all the same. They may be far off.", "The DFT code relaxed the crystal again in PBEsol, where its volume is 3.4% smaller. Linear response gave its harmonic phonons and their coupling to the electrons, with spin–orbit coupling, on a mesh that stands for a supercell 13 Å wide. The electrons' smearing of 0.4 eV, with which the phonons were calculated, can hide a weak charge-density wave. For the sums over the Fermi surface, the phonons and their coupling were interpolated onto a much denser mesh.", "Coupling: λ = 0.12, with 0.22 states per eV per atom at PBEsol's Fermi level. The phonons that couple have a logarithmic mean of 11.2 meV and a root mean square of 12.8 meV, so λ⟨ω²⟩ = 20 meV². That product goes inversely as the mass of the atoms that move, so it weighs light atoms most, and compares the strength of scattering only between crystals of like masses. The highest phonon is 17.6 meV.", "Phonons under 13.8 meV give half of λ. By wavevector, the 19% of the zone that couples most strongly gives half. The three lowest of the 12 branches give 31%. By the atoms that move, La gives 0.06, Bi gives 0.03 and Sb gives 0.03.", "Transition: the isotropic Eliashberg equations give none down to 0.1 K with an assumed repulsion of μ* = 0.13, or even 0.10.", "The coupling makes the electrons 1 + λ = 1.12 times as heavy, and with that their heat capacity over the temperature is γ = 2.30 mJ/(mol K²) per formula unit. The bands alone give a plasma energy of E = 1.7 eV and a Fermi speed of v = 0.41 × 10⁶ m/s, in the mean over directions. With no isotropic transition, no gap, penetration depth or coherence length is given.", "With an eighth of the points on the mesh for the Fermi surface, λ comes out 8% higher. That is usually mostly the coarser mesh's own error, and no error bar. The full mesh's density of states is within 3% of the converged one. The phonons' own mesh wasn't refined. At q = (0, 0, 1.5) and q = (0.5, 0, 0.5) in the reciprocal axes of the cell that is given, where a distortion would double the primitive cell, the phonons are merely interpolated, so an instability there could be missed.", "The remaining notes are on the crystal's structure and ground state.", "Spin–orbit coupling takes the ground state's density of states at the Fermi level from 0.08 to 0.14 per eV per atom."], "on_the_method": {"known_error": "In our tests on 11 heavy superconductors it gave 0.4 to 3.4 times the measured transition temperatures, and typically 0.8 times. Those runs had passed the checks that this one failed."}}, "run_times": {"this_property": ["PBEsol single point (4 atoms, 64 k-points): 5 s on 4 vCPUs (Intel Xeon).", "PBEsol relaxation (4 atoms, 256 k-points, 5 steps): 12 s on 4 vCPUs (Intel Xeon).", "PBEsol relaxation (4 atoms, 1,728 k-points, 3 steps): 24 s on 16 vCPUs (Intel Xeon).", "PBEsol+SOC DFPT electron–phonon coupling with its ground state, Boltzmann resistivity and Eliashberg equations (4 atoms, 432 k-points, 16-point q-mesh, 8,192-point fine k- and q-mesh): 40 min on 60 vCPUs (Intel Xeon).", "Together these used 40 vCPU-hours."]}}